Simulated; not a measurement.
{"formula": "ScZrAsP", "space_group": "P4/mmm", "property": "electric field gradients and quadrupole couplings", "method": {"name": "r²SCAN", "program": "dft", "known_error": "In our tests on 74 crystals, 83 quadrupole couplings of various elements lay typically 10% from the measured ones, and within 25% four times in five, though small ones can be far off."}, "notes": ["The gradients are for atoms at rest. Vzz is the tensor's principal value of largest size. A coupling is the size of eQVzz/h, for the isotope's tabulated quadrupole moment Q (Stone, IAEA, INDC(NDS)-0833, 2021)."], "caution": "Some of these results are doubtful; see the notes after them.", "structure": {"cell": {"a": 3.794, "c": 5.396}, "sites": [["Sc", "1a", 0, 0, 0], ["Zr", "1d", 0.5, 0.5, 0.5], ["As", "1c", 0.5, 0.5, 0], ["P", "1b", 0, 0, 0.5]], "relaxed_in": "r²SCAN", "starting_structure": "a calculated one from the Alexandria database"}, "values": {"sites": {"Sc": {"Vzz_1e21_V_per_m2": 0.53, "asymmetry": 0.0, "isotope": "45Sc", "quadrupole_coupling_size_MHz": 2.83, "highest_NQR_line_MHz": 0.606}, "Zr": {"Vzz_1e21_V_per_m2": null}, "As": {"Vzz_1e21_V_per_m2": -0.1, "asymmetry": 0.0, "Vzz_axis": "along c (towards a neighbouring Zr)", "isotope": "75As", "quadrupole_coupling_size_MHz": 0.771, "highest_NQR_line_MHz": 0.386}, "P": {"Vzz_1e21_V_per_m2": 0.31, "asymmetry": 0.0}}}, "ground_state": {"method": "r²SCAN", "program": "dft", "energy_above_hull_meV_per_atom": 39, "magnetic_order": "none"}, "notes_on_the_results": {"notes": ["In 10²¹ V/m², Vzz comes out as −0.39 (asymmetry 0.00) at Zr. That isn't given as a value, since it changes much with the k-points.", "At As, a coarser mesh of k-points changes the gradient by 8%.", "By Löwdin's projections, As's p orbital along the axis of Vzz holds 1.34 electrons, and the two across it 1.37 each on average. These counts move charge from anions to cations, so they compare only between sites with like neighbours, and to about 0.03 electron. In our tests an imbalance of under 0.2 electron followed the gradient poorly.", "At Sc and P, a coarser mesh of k-points may change the gradient by up to a quarter, or by 0.04 × 10²¹ V/m² where it is small."]}, "run_times": {"this_property": ["r²SCAN single point with electric field gradients (4 atoms, 12,600 k-points): 17 s on 16 vCPUs (AMD EPYC).", "r²SCAN single point with electric field gradients (4 atoms, 4,950 k-points): 24 s on 4 vCPUs (AMD EPYC).", "r²SCAN single point (4 atoms, 2,704 k-points): 12 s on 4 vCPUs (AMD EPYC).", "Together these used 6.9 vCPU-minutes."]}}